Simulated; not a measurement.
{"formula": "BaRhZnIn2", "space_group": "P4/mmm", "property": "relaxed structure and formation energy", "method": {"name": "r²SCAN", "program": "dft", "known_error": "On alloys and other crystals with few anions or none in our tests, it missed measured formation enthalpies by 0.05 eV per atom and volumes by 1.5% on average. Its competing phases and elements may have used any of our builds. Put on one zero, their energies agreed within 0.13 meV per atom in nine of ten, but about one magnetic run in fifty ended in another state."}, "notes": ["A learned potential took the relaxation's first steps, and DFT finished it. No distortion of lower symmetry was looked for, except any that an order of spins or orbitals brings, so the crystal may be unstable against one.", "The hull is built from a list of measured and predicted phases of these elements, in the same method. Most of those were relaxed by a learned potential and then loosely by DFT, which in a few left the potential's cell as it was.", "In our tests the cohesive energies of 22 transition metals missed by 0.4 eV per atom on average, and a compound carries its elements' errors in proportion.", "The states at the Fermi level are averaged over about 0.1 eV.", "The formation energy is relative to bcc Ba, fcc Rh, hcp Zn and tetragonal In.", "Our list of phases has no other structure of this formula, so none was compared."], "caution": "Some of these results are doubtful; see the notes after them.", "structure": {"cell": {"a": 5.13, "c": 4.978}, "sites": [["Ba", "1a", 0, 0, 0], ["Rh", "1d", 0.5, 0.5, 0.5], ["Zn", "1c", 0.5, 0.5, 0], ["In", "2e", 0, 0.5, 0.5]], "relaxed_in": "r²SCAN", "before_relaxation": {"source": "a calculated one from the Alexandria database", "space_group": "P4/mmm", "cell": {"a": 5.179, "c": 5.017}, "sites": [["Ba", "1a", 0, 0, 0], ["Rh", "1d", 0.5, 0.5, 0.5], ["Zn", "1c", 0.5, 0.5, 0], ["In", "2e", 0, 0.5, 0.5]]}}, "values": {"formation_energy_eV_per_atom": -0.467, "energy_above_hull_meV_per_atom": 104, "cohesive_energy_eV_per_atom": 3.22, "band_gap_eV": 0.0, "states_at_fermi_level_per_eV_per_atom": 0.67, "unenhanced_sommerfeld_coefficient_mJ_per_K2_per_mol_of_atoms": 1.58, "density_g_per_cm3": 6.78, "volume_Å3_per_atom": 26.2, "magnetic_order": "ferromagnetic", "kind_of_order_is_decided_in_this_method": false, "net_moment_μB_per_formula_unit": 0.33, "dimensions_of_bonding": 3, "is_polar": false, "nearest_neighbours_Å": {"Rh–Zn": 2.49, "Rh–In": 2.57, "Ba–In": 3.57}, "neighbours": {"Ba": "8 In at 3.57 Å and 4 Zn at 3.63 Å [cuboctahedron]", "Rh": "2 Zn at 2.49 Å and 4 In at 2.57 Å", "Zn": "2 Rh at 2.49 Å (180° apart), 8 In at 3.57 Å and 4 Ba at 3.63 Å", "In": "2 Rh at 2.57 Å (180° apart), 4 Ba at 3.57 Å and 4 Zn at 3.57 Å"}, "shortest_distances_of_other_pairs_Å": {"In–In": 3.63}, "lowest_mixture_of_other_formulas": [{"formula": "BaIn2", "space_group": "Imma", "share_of_atoms": 0.45, "formation_energy_eV_per_atom": -0.655, "structure_is_from": "the Materials Project"}, {"formula": "Rh3Zn4", "space_group": "R-3", "share_of_atoms": 0.35, "formation_energy_eV_per_atom": -0.451, "structure_is_from": "Alexandria"}, {"formula": "BaRhIn2", "space_group": "Cmcm", "share_of_atoms": 0.2, "formation_energy_eV_per_atom": -0.59, "structure_is_from": "the Materials Project"}], "energy_above_that_mixture_meV_per_atom": 104}, "notes_on_the_results": {"notes": ["The magnetic order is undecided, since the lowest states are too close to rank with confidence. DFT often gives a metal weak moments that the real one lacks, so this one's may not be real."]}, "run_times": {"relaxation_and_ground_state": ["The learned potential PET-MAD, first guess at the structure, which DFT may not use (5 atoms): 18 s on 4 vCPUs (AMD EPYC).", "r²SCAN single point, 12 runs: from 5 s (5 atoms, 256 k-points, light settings) to 21 s (10 atoms, 128 k-points, spin-polarised, light settings) on 4 vCPUs, summing to 2.5 min.", "r²SCAN relaxation, 3 runs (5 atoms, 4 steps): from 12 s (640 k-points) to 21 s (288 k-points, spin-polarised) on 4 vCPUs (AMD EPYC), summing to 52 s.", "r²SCAN relaxation (5 atoms, 640 k-points, spin-polarised, 4 steps): 12 s on 16 vCPUs (AMD EPYC).", "r²SCAN single point with band energies (5 atoms, 640 k-points, bands at 168 k-points, spin-polarised): 15 s on 16 vCPUs (AMD EPYC).", "Together these used 22 vCPU-minutes."]}}